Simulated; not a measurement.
{"formula": "CoNi2Ir3", "space_group": "C2/m", "property": "magnetocrystalline anisotropy and orbital moments", "method": {"name": "r²SCAN with spin–orbit coupling, in the projected form, by second variation, summed by tetrahedra, without the spins' canting", "program": "dft", "known_error": "On 20 ferromagnetic metals in our tests, given their measured structures and orders, it had the measured easy direction for 16 and the anisotropy constant within a factor of two for 10, but another order can reverse its sign. r²SCAN has no unique form for spins that can tilt. On 60 random magnets with small cells, in the DFT code but with smearing, older PAW data and coarser k-meshes, the spin–orbit part in its multicollinear form, which we trust less, differed from the projected form's by a median of 21%, and had the other sign for 6."}, "notes": ["The anisotropy field is 2K/M, the magnetic hardness is √(K/μ₀M²), and the bound on the energy product is for a coercivity as large as that field.", "With so heavy an element, second variation can be a third off a self-consistent result.", "The anisotropy is for 0 K, and includes the dipolar energy. We haven't tested the orbital moments against measurements.", "An element's sites are numbered as they come in the structure.", "The remaining notes are on the crystal's structure and ground state.", "r²SCAN puts the magnetic metals Cr, Fe and Co too low in energy beside many of their compounds, so one that has been made can seem unstable, most of all where that element is among its competing phases.", "r²SCAN can give a metal moments that are too large, or that the real one lacks, and can choose the wrong order."], "structure": {"cell": {"a": 11.37, "b": 2.648, "c": 5.189, "beta": 101.39}, "sites": [["Co", "2a", 0, 0, 0], ["Ni", "4i", 0.3348, 0, 0.6679], ["Ir", "2c", 0, 0, 0.5], ["Ir", "4i", 0.333, 0, 0.1663]], "relaxed_in": "r²SCAN", "starting_structure": "a calculated one from the Alexandria database"}, "values": {"anisotropy_constant_MJ_per_m3": 11.0, "anisotropy_energy_meV_per_magnetic_atom": 1.7, "easy_axis": "[−0.30 0 1]", "hard_axis": "b", "direction_is_clear_of_the_k_point_error": true, "anisotropy_field_T": 37, "magnetic_hardness_parameter": 4.98, "bound_on_the_energy_product_kJ_per_m3": 111, "spin_magnetisation_T": 0.75, "orbital_moments_μB": {"spins along [−0.30 0 1]": {"Co": 0.103, "Ni": 0.062, "Ir1": 0.013, "Ir2": 0.008}, "spins along [0.60 0 1]": {"Co": 0.078, "Ni": 0.031, "Ir1": 0.08, "Ir2": 0.074}}}, "ground_state": {"method": "r²SCAN", "program": "dft", "energy_above_hull_meV_per_atom": 34, "magnetic_order": "ferromagnetic"}, "notes_on_the_results": {"notes": ["Spin–orbit coupling is added to the collinear state by second variation. In r²SCAN the spin moments within atomic spheres are Co 2.12, Ni 0.84, Ir1 0.45, Ir2 0.44 μB. The magnetic atoms are taken to be those of Co and Ni.", "The easiest direction is [−0.30 0 1]. Spins along [0.60 0 1] cost 1.75 meV per magnetic atom more, and along b, the hardest, 2.04. The barrier between the first two is K = 10.98 MJ/m³, to within about 0.21 from the k-points and how they are summed.", "In meV per magnetic atom, the energy along [0.60 0 1] less that along [−0.30 0 1] is made of +1.75 from spin–orbit coupling in second variation with smearing, +0.01 from removing the smearing and +0.00 from the dipolar fields between the atoms (without a sample's shape). Half the change in each element's spin–orbit energy is Co −0.20, Ni −0.11, Ir +2.65. That splits what two elements cause together equally between them, and would add up to the first part if second order were exact. Here the shares add up to +2.34, which is far from it, so they are at best a rough guide to which element causes the anisotropy.", "Orbital moments are means over a site's atoms, projected on orthogonalised (Löwdin) atomic orbitals, in second variation, and positive where parallel to the atom's spin.", "The dipolar part is summed over the spin density of the run without spin–orbit coupling. It leaves out each atom's field on itself, taking an atom to be all the points that lie nearest to it.", "In its projected form, r²SCAN sees the spin density only along the direction that is being tested, so a tilt of the spins away from that direction has no exchange field. Symmetry lets the spins cant when they lie along some of these directions. The projected form leaves out the energy of that canting, which can exceed the whole anisotropy, and reverse its sign.", "The finest k-mesh has 15,876 points. The directions' energies are summed on it by tetrahedra, which have no smearing but converge more slowly with the k-mesh. The density, the spin and orbital moments and the elements' shares have a Gaussian smearing of 0.1 eV. The PAW data and the cutoff, of 627 eV, are the defaults of the DFT code."]}, "run_times": {"this_property": ["r²SCAN single point (6 atoms, 588 k-points, spin-polarised): 39 s on 4 vCPUs (Intel Xeon).", "NumPy and SciPy, dipolar sum over the spin density: 2 s on 4 vCPUs (Intel Xeon).", "r²SCAN single point with force-theorem magnetic anisotropy, continued from the converged state, 2 runs (6 atoms, 588 k-points, spin-polarised): 6.2 min (4,704-point k-mesh for the non-self-consistent bands) and 17 min (15,876-point k-mesh for the non-self-consistent bands) on 4 vCPUs (Intel Xeon).", "Together these used 97 vCPU-minutes."]}}